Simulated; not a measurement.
{"defect": "Mg in place of Hf", "place": "0.6 Å into the amorphous HfO₂ from interface 2, amorphous InGa₃Zn₂O₈ over amorphous HfO₂", "stack": "amorphous HfO₂ on amorphous InGa₃Zn₂O₈", "series": ["an impurity on one Hf site of amorphous HfO₂ (at atom Hf169) in a stack of amorphous HfO₂ on amorphous InGa₃Zn₂O₈, by its element"], "model": "The clean cell has 260 atoms and is 11.0 × 11.0 Å in the plane. It repeats 14 Å of amorphous InGa₃Zn₂O₈ and 12 Å of amorphous HfO₂, with no vacuum. The periodic stack has 14 Å of amorphous InGa₃Zn₂O₈ and 12 Å of amorphous HfO₂, with two abrupt interfaces and no hydrogen. Both glasses were melted and quenched together, with walls to keep their cations from mixing, on the learned potential NEP89, and then annealed on the learned potential PET-MAD, while a restraint kept the layers from polarising along the normal. This one was chosen from 8 that r²SCAN relaxed, by their energies, gaps, built-in fields and odd coordinations. It was quenched as InGaZnO₄, and Ga then replaced half of the In, evenly in depth and on the sites with fewer neighbours. r²SCAN aged it by keeping whichever of 601 local disturbances lowered it, and relaxed its atoms and its period at a fixed area. The glass rearranged on that replacement, with atoms moving by up to 2.3 Å, so a site may have other neighbours than in the InGaZnO₄ stack. It is one model of many possible local structures.", "method": "Plane-wave PAW DFT in our DFT code, with waves that fade out about a cutoff of 510 eV and end at 561, the one k-point (¼, ¼, ¼) and 0.01 eV of Gaussian smearing. The meta-GGA r²SCAN and the screened hybrid HSE06 each relaxed all the atoms, at a fixed lattice. The learned potential PET-MAD, which knows no charge, relaxed 46 starts near this site and proposed 11 forms. Rough neutral single points, and then the relaxed states' orbitals, suggested which charges could be stable with the Fermi level between about -0.2 and 4.5 eV on HSE06's scale below. No charge past ±4 was tried, nor past ±2 in a cell that differs from the clean one only by an O atom or an added H. r²SCAN relaxed the likeliest forms, and some that were built by rule, with the charge +2, +1, 0, −1 or −2. In each charge that it held, it also relaxed any new form among the lowest two that another learned potential found from those forms and 32 or more distortions. That search had two rounds, whose starts and forms are counted together, repeats included. The second had more and other distortions, and handed up to twice as many forms to r²SCAN. HSE06 relaxed the lowest of them and further starts, with the charge +2, +1, 0, −1 or −2. Each charge's lowest state was then solved again, in every functional, with a free spin and a search for lower electronic states. A charge counts only if it stays at the defect. Its periodic images are removed by this study's own solution of Komsa and Pasquarello's model, with a Gaussian charge and a fitted dipole between layers of calculated permittivity, lined up at the far atoms. As a check, HSE06 relaxed each state again in a cell of twice the area, without that search. A layer's band edges are calculated apart, in the same functional on a k-mesh, and lined up by the potential at its inner atoms. They are the bulk material's, and lack a thin layer's confinement, though a monolayer's are those of the lone sheet. A crystal's have r²SCAN's shift from spin–orbit coupling, which nothing else has, and a glass's lie in the tails of its bands. No energy has vibrations or temperature.", "known_errors": "Against 10 measured levels of dangling bonds at Si and SiC under SiO₂, HSE06 was 0.58 eV off on average (28% of the gap). That failed our check, as it did no better between like cases than predicting no change. On Si its +1/0 levels were on average 0.31 eV too low (28%), and its 0/−1 levels 0.13 eV too high (12%). On SiC those of a C adatom over a second-layer C, which may not be the measured centre, were 2.01 eV too high (62%). Against 46 measured levels of main-group defects in bulk crystals, placed in the middle of such stacks' channels, HSE06 gave a value for 43, and was 0.13 eV off on average (7% of the gap). That missed our marks, but beat predicting no change between like cases. Against 24 measured levels of transition metals placed likewise, HSE06 was 0.18 eV off on average (13% of the gap). That passed our check. Against 9 measured levels in insulators, which are less surely assigned, HSE06 gave a value for 7, and was 0.54 eV off on average (8% of the insulator's calculated gap), mostly too low. That missed our marks, but beat predicting no change between like cases. Against 36 measured valence offsets at insulators, HSE06 was 0.73 eV off on average (36% of their size), mostly too low. That missed our marks, but beat predicting no change between like cases. HSE06's isotropic hyperfine couplings were a median of 22% from 9 measured ones. That missed our marks, but beat predicting no change between like cases. A 4×4 k-mesh moved r²SCAN's formation energies of seven defects by up to 0.03 eV (about 1%) in a stack on Si that is 12 Å wide, and a Si vacancy's by 0.18 eV (about 5%) in one of 11 Å. The search for forms had one round unless the method says two, and it can miss a lower one, above all in a glass. After one round, a harder search put some charge over 0.1 eV lower in r²SCAN in 18 of 70 random defects, by 0.55 eV on average (19% of those formation energies) and up to 1.3. After two, a third round did so in 8 of 50 others, by 0.47 eV on average (23% of those formation energies) and up to 1.0. A state with fewer than two unpaired electrons had our DFT code's light search for lower electronic states, and its standard one lowered none of 180 such states. In 139 defects, VASP's r²SCAN levels on the same structures differed by 0.02 eV on average (0.8% of the first layer's HSE06 gap).", "notes": ["In HSE06 these atoms have left their sites in the clean stack, by up to 2.2 Å: in charge +1 and 0, O186. The energies and levels of such a charge include that rearrangement.", "In HSE06's charge +1 the stack has rebonded well beyond the defect, and an atom over 5 Å away has moved by over 1 Å. Its energy and levels include that rearrangement.", "In HSE06's charge +1 and 0 the stack's own anions have bonded to each other (O134–O186), which takes two holes. A level that makes such a bond may be the stack's own, and the search reaches it beside only some defects.", "In a cell of twice the area, charge +1 and 0 relaxed to other bonds, which is part of its change there.", "The defect may have further levels in its own layer's wider gap, since a charge whose orbital lies in the bands of amorphous InGa₃Zn₂O₈ can't be kept on it here.", "A level within about 1 eV of an edge of amorphous HfO₂ may be that of a carrier which the glass traps by itself, beside the defect.", "In HSE06 the valence band of amorphous HfO₂ reaches into the gap of amorphous InGa₃Zn₂O₈, to 0.07 eV, so a level or a Fermi level under that lies in that band."], "conventions": "Edges, levels and orbitals count from each functional's own valence edge of amorphous InGa₃Zn₂O₈, where that layer comes nearest to the defect. A formation energy has the Fermi level there, and exchanges atoms with hcp Mg and hcp Hf. A solid element has its r²SCAN structure, a dense k-mesh, and no spin unless it's Cr, Mn, Fe, Co or Ni. A hybrid's energy for a metal is a doubtful zero, as the program often warned there of an unstable state, and its search lowered Co and Ni by 0.1 to 0.3 eV an atom. Atoms keep their numbers in the clean stack. The near atoms' places count from the defect's centre, with z across the layers. Each is at its periodic image nearest that, so a bond may cross the cell's edge. An IAO charge is an atom's charge in our DFT code's intrinsic atomic orbitals. A distortion includes any shift of whole layers against each other, which so small a cell can exaggerate.", "the_site_in_the_clean_stack_in_HSE06": {"atoms": [{"atom": "Hf169", "bonds_angstrom": ["O 1.991", "O 2.019", "O 2.087", "O 2.107", "O 2.166", "O 2.169"], "iao_charge": 1.53}]}, "band_edges_eV": {"HSE06": {"amorphous InGa₃Zn₂O₈": {"valence": 0.0, "conduction": 2.86}, "amorphous HfO₂": {"valence": 0.07, "conduction": 5.62}}, "HISS": {"amorphous InGa₃Zn₂O₈": {"valence": 0.0, "conduction": 3.81}, "amorphous HfO₂": {"valence": 0.14, "conduction": 6.49}}, "TASK": {"amorphous InGa₃Zn₂O₈": {"valence": 0.0, "conduction": 2.71}, "amorphous HfO₂": {"valence": -0.09, "conduction": 5.23}}, "r²SCAN": {"amorphous InGa₃Zn₂O₈": {"valence": 0.0, "conduction": 1.71}, "amorphous HfO₂": {"valence": -0.07, "conduction": 4.37}}}, "lowest held charges as the Fermi level rises through the gap of amorphous InGa₃Zn₂O₈": {"HSE06": ["+1", "0", "−2"], "HISS": ["+1", "0", "−2"], "TASK": ["0", "−1", "−2"], "r²SCAN": ["0", "−1", "−2"]}, "charge_transition_levels": [{"charges": "+1/0", "eV": {"HSE06": 0.74, "HISS": 1.25, "TASK": -0.03, "r²SCAN": -0.09}, "against amorphous InGa₃Zn₂O₈": {"in the gap": ["HSE06", "HISS"], "under the valence edge": ["TASK", "r²SCAN"]}, "in_HSE06": {"both_charges_can_be_the_lowest": true, "mass_weighted_distortion_angstrom_root_u": 12.1, "note": "The two charges differ in their bonds, so the distortion and any relaxation energy include that rebonding, which may have a barrier.", "from the edges of amorphous InGa₃Zn₂O₈, eV": {"over_valence": 0.74, "under_conduction": 2.13}, "from the edges of amorphous HfO₂, eV": {"over_valence": 0.67, "under_conduction": 4.89}, "at the fixed atoms of charge +1": {"vertical_level_eV": 2.51, "relaxation_energy_eV": 1.77}, "eV in a cell of twice the area": 0.82}}, {"charges": "0/−1", "eV": {"HSE06": 1.64, "HISS": 2.4, "TASK": 0.14, "r²SCAN": 0.32}, "against amorphous InGa₃Zn₂O₈": {"in the gap": ["HSE06", "HISS", "TASK", "r²SCAN"]}, "in_HSE06": {"both_charges_can_be_the_lowest": false, "mass_weighted_distortion_angstrom_root_u": 19.4, "note": "The two charges differ in their bonds, so the distortion and any relaxation energy include that rebonding, which may have a barrier.", "from the edges of amorphous InGa₃Zn₂O₈, eV": {"over_valence": 1.64, "under_conduction": 1.22}, "from the edges of amorphous HfO₂, eV": {"over_valence": 1.57, "under_conduction": 3.98}, "eV in a cell of twice the area": 1.54}}, {"charges": "0/−2", "eV": {"HSE06": 1.49, "HISS": 2.1, "TASK": 0.34, "r²SCAN": 0.47}, "against amorphous InGa₃Zn₂O₈": {"in the gap": ["HSE06", "HISS", "TASK", "r²SCAN"]}, "in_HSE06": {"both_charges_can_be_the_lowest": true, "mass_weighted_distortion_angstrom_root_u": 20.5, "note": "The two charges differ in their bonds, so the distortion and any relaxation energy include that rebonding, which may have a barrier.", "from the edges of amorphous InGa₃Zn₂O₈, eV": {"over_valence": 1.49, "under_conduction": 1.37}, "from the edges of amorphous HfO₂, eV": {"over_valence": 1.42, "under_conduction": 4.13}, "eV in a cell of twice the area": 1.38}}, {"charges": "−1/−2", "eV": {"HSE06": 1.34, "HISS": 1.8, "TASK": 0.55, "r²SCAN": 0.62}, "against amorphous InGa₃Zn₂O₈": {"in the gap": ["HSE06", "HISS", "TASK", "r²SCAN"]}, "in_HSE06": {"both_charges_can_be_the_lowest": false, "mass_weighted_distortion_angstrom_root_u": 5.2, "note": "The two charges differ in their bonds, so the distortion and any relaxation energy include that rebonding, which may have a barrier.", "from the edges of amorphous InGa₃Zn₂O₈, eV": {"over_valence": 1.34, "under_conduction": 1.52}, "from the edges of amorphous HfO₂, eV": {"over_valence": 1.27, "under_conduction": 4.28}, "at the fixed atoms of charge −1": {"vertical_level_eV": 2.86, "relaxation_energy_eV": 1.52}, "at the fixed atoms of charge −2": {"vertical_level_eV": 0.27, "relaxation_energy_eV": 1.07}, "eV in a cell of twice the area": 1.23}}], "U = E(q+1) + E(q−1) − 2E(q), in eV, by q": {"0": {"HSE06": 0.91, "HISS": 1.15, "TASK": 0.17, "r²SCAN": 0.41}, "−1": {"HSE06": -0.3, "HISS": -0.6, "TASK": 0.41, "r²SCAN": 0.29}}, "charge_states": [{"charge": "+1", "formation_energy_eV": {"HSE06": 5.36, "HISS": 5.05, "r²SCAN": 6.38}, "in_HSE06": {"net_spin_moment_mu_B": 1, "atoms": [{"atom": "Mg261", "bonds_angstrom": {"O86": 1.943, "O244": 1.96, "O62": 2.055, "O94": 2.168, "O98": 2.204}, "iao_charge": 1.65}, {"atom": "O98", "bonds_angstrom": {"Mg261": 2.204, "Hf148": 2.319, "In38": 2.331}, "bond_angles_degrees": [81.5, 97.9, 150.9], "iao_charge": -0.61, "iao_charge_in_the_clean_stack": -0.99}, {"atom": "Ga35", "bonds_angstrom": {"O234": 1.847, "O238": 1.848, "O186": 1.934, "O62": 1.981, "O103": 2.077}, "iao_charge": 1.01, "iao_charge_in_the_clean_stack": 1.01}, {"atom": "O134", "bonds_angstrom": {"O186": 1.42, "Ga40": 1.854, "In38": 2.127}, "bond_angles_degrees": [114.3, 117.7, 120.8], "iao_charge": -0.39, "iao_charge_in_the_clean_stack": -0.85}, {"atom": "Ga40", "bonds_angstrom": {"O68": 1.791, "O134": 1.854, "O77": 1.864, "O122": 1.952}, "bond_angles_degrees": [90.6, 101.7, 106.8, 111.5, 113.7, 132.0], "iao_charge": 1.12, "iao_charge_in_the_clean_stack": 1.1}, {"atom": "O123", "bonds_angstrom": {"Ga16": 1.799, "Ga22": 1.844, "In38": 2.34}, "bond_angles_degrees": [98.8, 123.5, 132.9], "iao_charge": -0.8, "iao_charge_in_the_clean_stack": -0.78}, {"atom": "Zn44", "bonds_angstrom": {"O186": 1.983, "O67": 1.999, "O231": 2.051, "O230": 2.139, "O110": 2.154}, "iao_charge": 1.52, "iao_charge_in_the_clean_stack": 1.52}, {"atom": "Zn49", "bonds_angstrom": {"O228": 1.928, "O96": 2.031, "O110": 2.074, "O215": 2.203}, "bond_angles_degrees": [86.0, 93.2, 105.0, 118.4, 121.1, 125.7], "iao_charge": 1.48, "iao_charge_in_the_clean_stack": 1.47}], "new_bonds_angstrom": {"Ga10–O231": 2.21, "Ga35–O186": 1.93, "Zn44–O67": 2.0, "Zn49–O215": 2.2, "Zn52–O124": 2.09, "Zn53–O99": 2.28, "O62–Mg261": 2.06, "O67–Hf155": 2.24, "O86–Mg261": 1.94, "O94–Mg261": 2.17, "O98–Mg261": 2.2, "O134–O186": 1.42, "Hf152–O184": 2.19, "O244–Mg261": 1.96}, "broken_bonds_angstrom": {"Ga35–O134": 2.64, "Ga40–O123": 2.55, "Zn44–O134": 2.92, "Zn49–O98": 2.92, "Zn53–O67": 3.12, "O67–Hf145": 4.21, "Hf153–O184": 3.63, "Hf155–O186": 4.07}, "largest_move_of_a_host_atom_angstrom": {"within 5 Å": 2.21, "beyond": 1.38}, "hirshfeld_spins": {"O98": 0.84}, "hyperfine_couplings_MHz": [{"atom": "O98", "isotope": "O-17", "isotropic": -44.4, "principal_values": [-308.8, 86.9, 88.6]}, {"atom": "O94", "isotope": "O-17", "isotropic": -15.0, "principal_values": [-32.5, -6.3, -6.1]}, {"atom": "O133", "isotope": "O-17", "isotropic": -11.2, "principal_values": [-30.5, -1.6, -1.5]}, {"atom": "O110", "isotope": "O-17", "isotropic": -2.2, "principal_values": [-6.4, -0.1, 0.0]}], "localised_orbitals": [{"eV": 2.22, "spin": "down", "filling": 0.0, "share_on_the_near_atoms": 0.87, "largest_shares": {"O98": 0.76}}], "included_correction_for_periodic_images_eV": -0.01, "near_atoms_angstrom": {"Mg261": [-0.13, 0.02, 0.04], "O244": [0.03, 1.5, -1.24], "O86": [-1.35, -1.13, -0.95], "O94": [1.38, -1.4, -0.59], "O62": [-1.0, 1.04, 1.6], "O98": [-0.15, -1.71, 1.39], "Hf148": [-0.27, -2.85, -0.62], "O186": [1.36, 0.96, 2.79], "O208": [0.92, -0.24, -3.22], "Ga31": [-2.64, 1.8, 1.11], "Hf141": [2.66, -0.54, -2.05], "Hf149": [-0.35, 3.38, -0.78], "In38": [-1.19, -0.68, 3.21], "Ga35": [0.07, 2.38, 2.58], "O67": [3.53, 0.39, 0.06], "Zn53": [2.48, -2.49, 0.65], "Hf157": [-2.77, -0.66, -2.27], "Zn44": [3.07, 0.34, 2.0], "O134": [0.73, 0.09, 3.72], "O238": [-0.02, 3.65, 1.24], "O110": [2.71, -1.75, 2.39], "O230": [3.27, 2.45, 1.74], "Zn49": [1.46, -3.03, 3.44], "O228": [-0.32, -2.62, 4.06], "O234": [-1.02, 2.61, 4.05], "O103": [1.38, 3.63, 3.61], "Ga40": [1.19, 0.41, 5.49], "O123": [-1.12, -0.67, 5.55], "O231": [4.9, 0.41, 2.94], "O96": [1.93, -4.89, 2.77], "O77": [2.73, 1.43, 5.3], "Ga22": [-1.1, -2.49, 5.84], "O68": [1.5, -1.08, 6.43], "O215": [2.11, -3.75, 5.42], "Ga16": [-1.66, 0.53, 6.78], "O122": [0.18, 1.17, 6.98]}}, "change of HSE06's formation energy in a cell of twice the area, eV": -0.01, "higher_forms_without_the_electronic_search": {"HSE06": [{"eV_higher": 0.35, "net_spin_moment_mu_B": 1, "new_bonds_angstrom": {"Ga35–O186": 2.1, "Zn49–O215": 2.17, "Zn52–O124": 2.07, "Zn53–O98": 2.06, "O62–Mg261": 2.05, "O86–Mg261": 1.99, "O94–O98": 1.48, "O94–Mg261": 2.12, "O98–Mg261": 2.07, "O244–Mg261": 1.9}, "broken_bonds_angstrom": {"In38–O98": 3.59, "Zn49–O98": 3.39, "Zn53–O94": 2.57, "O67–Hf145": 3.17}}], "r²SCAN": [{"eV_higher": 0.17, "net_spin_moment_mu_B": 1, "new_bonds_angstrom": {"Ga35–O186": 2.11, "Zn49–O215": 2.18, "Zn53–O98": 2.04, "O62–Mg261": 2.05, "O86–Mg261": 2.02, "O94–O98": 1.52, "O94–Mg261": 2.11, "O98–Mg261": 2.08, "O186–Mg261": 2.46, "O244–Mg261": 1.91}, "broken_bonds_angstrom": {"In38–O98": 3.59, "Zn49–O98": 3.35, "Zn53–O94": 2.59, "O67–Hf145": 3.17}}, {"eV_higher": 0.38, "net_spin_moment_mu_B": 1, "new_bonds_angstrom": {"Zn49–O215": 2.21, "O62–Mg261": 2.16, "O86–O98": 1.33, "O94–Mg261": 2.03, "O98–Hf157": 2.26, "O98–Mg261": 2.08, "O106–Hf162": 2.64, "O108–Hf148": 2.49, "O186–Mg261": 1.92, "O244–Mg261": 1.99}, "broken_bonds_angstrom": {"In38–O98": 4.0, "Ga40–O123": 2.64, "Zn49–O98": 5.77, "O94–Hf141": 3.44, "O98–Hf148": 3.32}}, {"eV_higher": 0.55, "net_spin_moment_mu_B": 1, "new_bonds_angstrom": {"Zn49–O215": 2.19, "O62–Mg261": 2.26, "O86–O98": 1.48, "O94–Mg261": 2.1, "O98–Mg261": 2.04, "O186–Mg261": 2.05, "O244–Mg261": 1.93}, "broken_bonds_angstrom": {"In38–O98": 3.23, "Ga40–O123": 2.55, "Zn49–O98": 4.66}}]}}, {"charge": "0", "formation_energy_eV": {"HSE06": 6.09, "HISS": 6.3, "r²SCAN": 6.29}, "in_HSE06": {"net_spin_moment_mu_B": 0, "atoms": [{"atom": "Mg261", "bonds_angstrom": {"O86": 1.948, "O244": 1.972, "O62": 2.069, "O94": 2.108, "O98": 2.3}, "iao_charge": 1.65}, {"atom": "Ga6", "bonds_angstrom": {"O118": 1.881, "O234": 1.886, "O203": 1.892, "O75": 1.973, "O240": 2.129}, "iao_charge": 1.08, "iao_charge_in_the_clean_stack": 1.07}, {"atom": "O93", "bonds_angstrom": {"In24": 2.131, "In37": 2.148, "Zn56": 2.191, "In32": 2.426}, "bond_angles_degrees": [88.0, 91.7, 93.1, 97.3, 143.6, 163.5], "iao_charge": -0.94, "iao_charge_in_the_clean_stack": -0.83}, {"atom": "Ga13", "bonds_angstrom": {"O102": 1.838, "O110": 1.883, "O222": 1.925, "O206": 1.968, "O107": 2.12}, "iao_charge": 1.02, "iao_charge_in_the_clean_stack": 1.02}, {"atom": "O231", "bonds_angstrom": {"Zn44": 2.07, "In32": 2.118, "Ga10": 2.164, "In24": 2.169}, "bond_angles_degrees": [95.4, 103.5, 104.2, 106.1, 106.5, 137.5], "iao_charge": -0.92, "iao_charge_in_the_clean_stack": -0.94}, {"atom": "Ga35", "bonds_angstrom": {"O238": 1.835, "O234": 1.838, "O186": 1.902, "O62": 2.015, "O103": 2.121}, "iao_charge": 1.02, "iao_charge_in_the_clean_stack": 1.01}, {"atom": "O134", "bonds_angstrom": {"O186": 1.418, "Ga40": 1.871, "In38": 2.146}, "bond_angles_degrees": [116.3, 116.6, 119.7], "iao_charge": -0.4, "iao_charge_in_the_clean_stack": -0.85}, {"atom": "In38", "bonds_angstrom": {"O133": 2.129, "O134": 2.146, "O203": 2.164, "O98": 2.177, "O62": 2.274, "O228": 2.277}, "iao_charge": 1.19, "iao_charge_in_the_clean_stack": 1.2}], "new_bonds_angstrom": {"Ga10–O231": 2.16, "Ga35–O186": 1.9, "Zn44–O67": 2.01, "Zn56–O93": 2.19, "O62–Mg261": 2.07, "O67–Hf155": 2.26, "O86–Mg261": 1.95, "O94–Mg261": 2.11, "O98–Mg261": 2.3, "O134–O186": 1.42, "Hf152–O184": 2.22, "O244–Mg261": 1.97}, "broken_bonds_angstrom": {"Ga6–O93": 2.7, "Ga13–O231": 2.56, "Ga35–O134": 2.63, "In38–O123": 2.75, "Zn44–O134": 2.92, "Zn53–O67": 2.61, "Zn56–O83": 2.6, "O67–Hf145": 4.21, "Hf153–O184": 3.64, "Hf155–O186": 4.06}, "largest_move_of_a_host_atom_angstrom": {"within 5 Å": 2.19, "beyond": 0.52}, "included_correction_for_periodic_images_eV": -0.01, "near_atoms_angstrom": {"Mg261": [0.0, 0.0, 0.0], "O86": [-1.32, -1.1, -0.91], "O244": [0.06, 1.5, -1.28], "O62": [-0.94, 1.03, 1.53], "O94": [1.44, -1.35, -0.75], "O98": [0.04, -1.84, 1.38], "Hf148": [-0.24, -2.84, -0.5], "In38": [-1.12, -0.78, 2.89], "O186": [1.38, 0.96, 2.79], "Ga31": [-2.62, 1.77, 1.09], "O208": [0.94, -0.21, -3.31], "Hf149": [-0.33, 3.36, -0.79], "Hf141": [2.68, -0.53, -2.18], "Zn53": [2.78, -2.08, 0.44], "Ga35": [0.14, 2.38, 2.56], "Hf157": [-2.73, -0.67, -2.24], "O67": [3.59, 0.37, 0.08], "O134": [0.71, 0.05, 3.64], "Zn44": [3.13, 0.39, 2.04], "O238": [-0.02, 3.63, 1.23], "O110": [2.84, -1.63, 2.28], "O133": [-2.76, -2.03, 2.33], "O203": [-2.79, 0.32, 3.71], "O228": [-0.29, -2.57, 4.03], "O234": [-0.9, 2.62, 4.06], "O75": [-3.35, 2.77, 2.55], "Ga10": [-4.14, -0.64, 2.82], "O103": [1.45, 3.69, 3.6], "Ga6": [-2.7, 2.12, 4.29], "Ga40": [0.92, 0.31, 5.48], "O107": [-5.35, -1.65, 1.44], "O231": [4.98, 0.41, 2.97], "Ga13": [4.45, -2.08, 3.13], "O206": [3.69, -1.45, 4.83], "In32": [5.44, 2.41, 2.43], "O222": [-4.9, -1.8, 4.08], "O102": [4.45, -3.92, 3.2], "In24": [4.47, 0.47, 5.08], "O118": [-2.75, 1.82, 6.15], "O240": [-3.2, 4.16, 4.66], "O93": [-5.34, 2.22, 4.84], "Zn56": [-4.57, 1.89, 6.86], "In37": [-5.33, 4.35, 5.12]}}, "change of HSE06's formation energy in a cell of twice the area, eV": 0.07, "higher_forms_without_the_electronic_search": {"r²SCAN": [{"eV_higher": 0.86, "net_spin_moment_mu_B": 0, "new_bonds_angstrom": {"Zn49–O215": 2.22, "O62–Mg261": 2.3, "O86–O98": 1.48, "O94–Mg261": 2.11, "O98–Mg261": 2.04, "O186–Mg261": 1.95, "O244–Mg261": 1.94}, "broken_bonds_angstrom": {"In38–O98": 3.27, "Ga40–O123": 2.6, "Zn49–O98": 4.69}}]}}, {"charge": "−1", "formation_energy_eV": {"HSE06": 7.73, "HISS": 8.7, "r²SCAN": 6.61}, "in_HSE06": {"net_spin_moment_mu_B": 1, "atoms": [{"atom": "Mg261", "bonds_angstrom": {"O244": 1.954, "O86": 2.059, "O94": 2.086, "O62": 2.144, "O186": 2.168, "O98": 2.421}, "iao_charge": 1.64}, {"atom": "O186", "bonds_angstrom": {"Zn44": 1.982, "Hf155": 2.138, "Mg261": 2.168}, "bond_angles_degrees": [115.5, 117.3, 127.3], "iao_charge": -0.83, "iao_charge_in_the_clean_stack": -0.92}, {"atom": "O230", "bonds_angstrom": {"Zn50": 1.998, "Hf155": 2.12, "Zn44": 2.246, "In32": 2.329}, "bond_angles_degrees": [94.6, 100.7, 101.0, 105.8, 107.4, 142.7], "iao_charge": -0.87, "iao_charge_in_the_clean_stack": -1.03}], "new_bonds_angstrom": {"O62–Mg261": 2.14, "O86–Mg261": 2.06, "O94–Mg261": 2.09, "O98–Mg261": 2.42, "O186–Mg261": 2.17, "O244–Mg261": 1.95}, "largest_move_of_a_host_atom_angstrom": {"within 5 Å": 0.19, "beyond": 0.13}, "hirshfeld_spins": {"O186": 0.56, "O230": 0.34}, "hyperfine_couplings_MHz": [{"atom": "O186", "isotope": "O-17", "isotropic": -51.1, "principal_values": [-240.9, 43.7, 43.9]}, {"atom": "O230", "isotope": "O-17", "isotropic": -69.2, "principal_values": [-190.5, -8.8, -8.2]}, {"atom": "O70", "isotope": "O-17", "isotropic": -8.4, "principal_values": [-18.1, -3.6, -3.6]}, {"atom": "O94", "isotope": "O-17", "isotropic": -3.9, "principal_values": [-11.2, -0.4, -0.2]}], "localised_orbitals": [{"eV": 2.54, "spin": "down", "filling": 0.0, "share_on_the_near_atoms": 0.56, "largest_shares": {"O186": 0.48, "O230": 0.29}}], "included_correction_for_periodic_images_eV": 0.06, "near_atoms_angstrom": {"Mg261": [0.22, 0.1, -0.05], "O86": [-1.29, -1.03, -0.85], "O244": [-0.01, 1.53, -1.36], "O62": [-0.88, 1.04, 1.53], "O94": [1.43, -1.39, -0.87], "O98": [0.2, -1.84, 1.4], "O186": [2.03, 1.04, 0.69], "Hf148": [-0.2, -2.78, -0.5], "In38": [-0.83, -0.7, 2.92], "Ga31": [-2.52, 1.88, 1.18], "Zn53": [2.79, -1.9, 0.45], "Hf149": [-0.41, 3.38, -0.78], "O208": [0.96, -0.24, -3.36], "Ga35": [0.14, 2.3, 2.68], "Hf157": [-2.69, -0.65, -2.2], "Zn44": [2.68, 0.39, 2.44], "Hf141": [2.84, -0.73, -2.35], "Hf155": [3.17, 2.58, -0.27], "O67": [4.08, -0.74, -0.56], "O230": [3.21, 2.49, 1.85], "Zn50": [2.86, 4.41, 2.3], "In32": [5.45, 2.3, 2.44]}}, "change of HSE06's formation energy in a cell of twice the area, eV": -0.03}, {"charge": "−2", "formation_energy_eV": {"HSE06": 9.08, "HISS": 10.49, "r²SCAN": 7.23}, "in_HSE06": {"net_spin_moment_mu_B": 0, "atoms": [{"atom": "Mg261", "bonds_angstrom": {"O244": 1.959, "O186": 1.982, "O86": 2.087, "O94": 2.104, "O62": 2.196}, "iao_charge": 1.64}], "new_bonds_angstrom": {"O62–Mg261": 2.2, "O86–Mg261": 2.09, "O94–Mg261": 2.1, "O186–Mg261": 1.98, "O244–Mg261": 1.96}, "largest_move_of_a_host_atom_angstrom": {"within 5 Å": 0.22, "beyond": 0.15}, "included_correction_for_periodic_images_eV": 0.25, "near_atoms_angstrom": {"Mg261": [0.27, 0.11, -0.08], "O86": [-1.28, -1.06, -0.86], "O62": [-0.92, 1.03, 1.52], "O244": [-0.08, 1.52, -1.39], "O186": [1.82, 1.07, 0.71], "O94": [1.43, -1.44, -0.9], "O98": [0.2, -1.91, 1.4], "Hf148": [-0.18, -2.81, -0.5], "In38": [-0.81, -0.71, 2.87], "Ga31": [-2.53, 1.91, 1.19], "Zn53": [2.79, -1.88, 0.45], "Ga35": [0.18, 2.27, 2.62], "Hf149": [-0.4, 3.37, -0.77], "O208": [0.94, -0.26, -3.37], "Hf157": [-2.67, -0.66, -2.19], "Hf141": [2.83, -0.75, -2.33], "O67": [4.05, -0.65, -0.53]}}, "change of HSE06's formation energy in a cell of twice the area, eV": -0.15}], "to_add_to_HSE06's_formation_energies_eV": {"with Hf from amorphous HfO₂ that is in equilibrium with the element O": -10.39}, "charges_tried_and_not_held": {"HSE06": {"+2": "the charge or a change of bonds went elsewhere in the stack"}, "r²SCAN": {"+2": "a hole lay in the stack's own filled states, wholly or in part"}}, "agreement_of_the_functionals": {"formation_energies_of_one_sign": "4 of 4"}, "run_times": ["r²SCAN relaxation in our DFT code (260 atoms): 227 s on 16 vCPUs (AMD EPYC).", "search of the defect's forms with the learned potential PET-MAD, 2 runs (260 atoms): 201 to 328 s each on 16 vCPUs (AMD EPYC).", "r²SCAN single point with a search for lower states in our DFT code (260 atoms): 201 s on 32 vCPUs (AMD EPYC).", "r²SCAN rough single points on the proposed forms in our DFT code, 3 runs (260 atoms): 149 to 487 s each on 16 vCPUs (AMD EPYC 9755, Intel Xeon Platinum 8488C).", "r²SCAN relaxation in our DFT code, 20 runs (260 atoms): 15 to 61 s each on one H100.", "relaxations with a learned potential, and not DFT, 6 runs (260 atoms): 7 to 24 s each on one shared H100.", "r²SCAN single point with a search for lower states in our DFT code, 4 runs (260 atoms): 19 to 25 s each on one H100.", "HSE06 relaxation in our DFT code (260 atoms): 405 s on 32 vCPUs (AMD EPYC).", "HSE06 single point with a search for lower states in our DFT code (260 atoms): 1,134 s on 32 vCPUs (AMD EPYC).", "HSE06 relaxation in our DFT code, 10 runs (260 to 520 atoms): 24 to 246 s each on one H100.", "HSE06 single point with a search for lower states in our DFT code, 7 runs (260 atoms): 67 to 174 s each on one H100.", "HISS single point with a search for lower states in our DFT code, 4 runs (260 atoms): 81 to 135 s each on one H100.", "HISS single point with a search for lower states in our DFT code (260 atoms): 1,857 s on 32 vCPUs (Intel Xeon).", "TASK single point with a search for lower states in our DFT code, 4 runs (260 atoms): 19 to 25 s each on one H100.", "TASK single point with a search for lower states in our DFT code (260 atoms): 219 s on 32 vCPUs (AMD EPYC).", "HSE06 relaxation in our DFT code (520 atoms): 54 s on one H200."]}